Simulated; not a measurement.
{"formula": "Cs2TiTe3", "space_group": "Cmcm", "property": "Bader charges", "method": {"name": "r²SCAN+rVV10, with Bader's analysis of the density", "program": "our DFT code", "known_error": "In our tests on over 100 crystals, our DFT code's and VASP's mean charges of an element differed by 0.01 e in the median, and by about 0.3 e at most, in perchlorates, where our DFT code's match a calculation with all the electrons."}, "notes": ["Sites are numbered by element in the order of the structure's list, and are given only where an element's atoms differ by 0.05 e or more.", "A Bader charge is not an oxidation state: in a salt it's usually smaller, and in an alloy it also counts how the atoms share the space.", "Our own script averages the atoms' charges, and gives any maximum of the density on a bond between two like atoms of a non-metal or metalloid to those atoms.", "The values leave out spin–orbit coupling.", "The remaining notes are on the crystal's structure and ground state.", "Without spin–orbit coupling, a narrow gap in r²SCAN+rVV10 of a compound of Sb, Te, Hg or Tl can be too wide as well as too narrow."], "structure": {"cell": {"a": 13.427, "b": 10.114, "c": 7.357}, "sites": [["Cs", "8g", 0.1499, 0.1688, 0.25], ["Ti", "4c", 0, 0.5809, 0.25], ["Te", "4c", 0, 0.8362, 0.25], ["Te", "8e", 0.3615, 0, 0]], "relaxed_in": "r²SCAN+rVV10", "starting_structure": "a calculated one, made by putting other elements into a structure from the Materials Project or the Crystallography Open Database and relaxing it with the learned potential PET-OMat"}, "values": {"mean_charges_e": {"Cs": 0.78, "Ti": 1.51, "Te": -1.02}, "charges_of_unlike_sites_e": {"Te1": -1.07, "Te2": -1.0}, "mean_basin_volumes_Å3": {"Cs": 41.0, "Ti": 12.0, "Te": 51.9}}, "ground_state": {"method": "r²SCAN+rVV10", "program": "our DFT code", "energy_above_hull_meV_per_atom": 0, "magnetic_order": "none"}, "run_times": {"this_property": ["Our DFT code, r²SCAN+rVV10 single point with Bader charges (12 atoms, 105 k-points): 19 s on 16 vCPUs (AMD EPYC)."]}}